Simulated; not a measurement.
{"formula": "SrZnNi(PO4)2", "space_group": "P-1", "property": "infrared spectrum", "method": {"name": "r²SCAN+U (U = 2.4 eV on Ni), from the harmonic vibrations at Γ and the Born charges, with those charges from Berry phases, and with the electronic permittivity in HSE06", "program": "dft", "known_error": "In our tests of r²SCAN on 200 measured infrared and Raman lines of 41 crystals, half of the frequencies were within 1.6% and nine in ten within 7%, soft ones worst, but no intensity was compared with a measurement; none of those tests was on a magnet."}, "notes": ["In our tests HSE06's electronic permittivity was 5% below the measured one in MnO, and 7 to 25% below PBEsol+U's in four oxides.", "By symmetry, the optical modes are 39Ag, seen in Raman spectra alone; and 36Au, seen in infrared spectra alone.", "Only a few kinds of bond are examined in naming a mode's motion, so it may also stretch others.", "The lines are at their harmonic, transverse frequencies. Stability away from Γ wasn't calculated. Intensities are areas, averaged over directions and for a mole of the formula as it's written. A relative one has the largest as 100, and is null where symmetry forbids the line. Only the main shares of the kinetic energy are given.", "The remaining notes are on the crystal's structure and ground state.", "In our tests on oxides of divalent Mn or Ni, the gap in r²SCAN with a U was mostly too narrow, by up to 1.8 eV.", "r²SCAN+U can choose the wrong magnetic order, or give one to a crystal that really has none."], "caution": "Some of these results are doubtful; see the notes after them.", "structure": {"cell": {"a": 5.419, "b": 6.842, "c": 9.264, "alpha": 110.65, "beta": 101.73, "gamma": 97.95}, "sites": [["Sr", "2i", 0.2551, 0.2016, 0.4491], ["Zn", "2i", 0.4866, 0.3859, 0.144], ["Ni", "2i", 0.1381, 0.8534, 0.0607], ["P", "2i", 0.1003, 0.5758, 0.2636], ["P", "2i", 0.343, 0.0223, 0.8017], ["O", "2i", 0.122, 0.4096, 0.1017], ["O", "2i", 0.1211, 0.9523, 0.8686], ["O", "2i", 0.1591, 0.8005, 0.263], ["O", "2i", 0.1721, 0.4734, 0.7126], ["O", "2i", 0.2394, 0.9993, 0.6312], ["O", "2i", 0.3043, 0.5525, 0.3937], ["O", "2i", 0.451, 0.1171, 0.1936], ["O", "2i", 0.5015, 0.2526, 0.92]], "relaxed_in": "r²SCAN+U (U = 2.4 eV on Ni)", "starting_structure": "a calculated one from the Open Quantum Materials Database"}, "values": {"infrared_active_lines": 36, "strongest_line_cm-1": 1046, "its_intensity_km_per_mol": 908, "total_intensity_km_per_mol": 7872, "highest_polar_longitudinal_frequency_cm-1": 1182, "lines": [{"frequency_cm-1": 73, "symmetry": "Ag", "relative_intensity": null, "raman_active": true, "kinetic_energy": "Sr 50%, O 26%, Zn 16%"}, {"frequency_cm-1": 88, "symmetry": "Au", "relative_intensity": 3, "raman_active": false, "kinetic_energy": "O 38%, Zn 28%, Sr 20%"}, {"frequency_cm-1": 101, "symmetry": "Ag", "relative_intensity": null, "raman_active": true, "kinetic_energy": "Sr 61%, Zn 19%"}, {"frequency_cm-1": 104, "symmetry": "Au", "relative_intensity": 5, "raman_active": false, "kinetic_energy": "Sr 56%, Zn 28%"}, {"frequency_cm-1": 106, "symmetry": "Ag", "relative_intensity": null, "raman_active": true, "kinetic_energy": "Zn 54%, Sr 19%, O 19%"}, {"frequency_cm-1": 116, "symmetry": "Ag", "relative_intensity": null, "raman_active": true, "kinetic_energy": "O 45%, Zn 28%, P 16%"}, {"frequency_cm-1": 119, "symmetry": "Au", "relative_intensity": 7, "raman_active": false, "kinetic_energy": "Sr 53%, O 29%"}, {"frequency_cm-1": 131, "symmetry": "Ag", "relative_intensity": null, "raman_active": true, "kinetic_energy": "Zn 40%, O 26%, Sr 16%"}, {"frequency_cm-1": 137, "symmetry": "Au", "relative_intensity": 13, "raman_active": false, "kinetic_energy": "Zn 51%, O 28%"}, {"frequency_cm-1": 138, "symmetry": "Ag", "relative_intensity": null, "raman_active": true, "kinetic_energy": "Sr 33%, O 26%, Ni 16%"}, {"frequency_cm-1": 146, "symmetry": "Ag", "relative_intensity": null, "raman_active": true, "kinetic_energy": "O 57%, Zn 17%"}, {"frequency_cm-1": 147, "symmetry": "Au", "relative_intensity": 1, "raman_active": false, "kinetic_energy": "Zn 32%, O 30%, Ni 24%"}, {"frequency_cm-1": 156, "symmetry": "Ag", "relative_intensity": null, "raman_active": true, "kinetic_energy": "O 40%, Sr 27%"}, {"frequency_cm-1": 165, "symmetry": "Au", "relative_intensity": 15, "raman_active": false, "kinetic_energy": "Sr 57%, O 28%"}, {"frequency_cm-1": 167, "symmetry": "Ag", "relative_intensity": null, "raman_active": true, "kinetic_energy": "O 30%, Sr 30%, Ni 18%"}, {"frequency_cm-1": 170, "symmetry": "Au", "relative_intensity": 6, "raman_active": false, "kinetic_energy": "O 42%, Sr 21%, Zn 18%"}, {"frequency_cm-1": 173, "symmetry": "Ag", "relative_intensity": null, "raman_active": true, "kinetic_energy": "O 38%, Sr 33%, Ni 22%"}, {"frequency_cm-1": 190, "symmetry": "Ag", "relative_intensity": null, "raman_active": true, "kinetic_energy": "O 41%, Ni 40%"}, {"frequency_cm-1": 193, "symmetry": "Au", "relative_intensity": 5, "raman_active": false, "kinetic_energy": "O 71%", "motion": "turns PO₄ groups"}, {"frequency_cm-1": 212, "symmetry": "Au", "relative_intensity": 23, "raman_active": false, "kinetic_energy": "O 43%, Ni 32%, P 18%"}, {"frequency_cm-1": 215, "symmetry": "Ag", "relative_intensity": null, "raman_active": true, "kinetic_energy": "O 62%, P 21%", "motion": "shifts PO₄ groups"}, {"frequency_cm-1": 220, "symmetry": "Ag", "relative_intensity": null, "raman_active": true, "kinetic_energy": "O 58%, Ni 32%"}, {"frequency_cm-1": 226, "symmetry": "Au", "relative_intensity": 4, "raman_active": false, "kinetic_energy": "O 79%", "motion": "turns PO₄ groups"}, {"frequency_cm-1": 231, "symmetry": "Au", "relative_intensity": 9, "raman_active": false, "kinetic_energy": "O 65%, P 17%"}, {"frequency_cm-1": 235, "symmetry": "Ag", "relative_intensity": null, "raman_active": true, "kinetic_energy": "O 66%, Ni 18%"}, {"frequency_cm-1": 246, "symmetry": "Au", "relative_intensity": 7, "raman_active": false, "kinetic_energy": "O 62%, P 19%, Ni 15%"}, {"frequency_cm-1": 260, "symmetry": "Ag", "relative_intensity": null, "raman_active": true, "kinetic_energy": "O 50%, Ni 37%"}, {"frequency_cm-1": 264, "symmetry": "Au", "relative_intensity": 16, "raman_active": false, "kinetic_energy": "O 62%, Ni 26%"}, {"frequency_cm-1": 265, "symmetry": "Ag", "relative_intensity": null, "raman_active": true, "kinetic_energy": "O 68%, Ni 18%"}, {"frequency_cm-1": 283, "symmetry": "Ag", "relative_intensity": null, "raman_active": true, "kinetic_energy": "O 68%, P 24%"}, {"frequency_cm-1": 288, "symmetry": "Ag", "relative_intensity": null, "raman_active": true, "kinetic_energy": "O 55%, Zn 24%, P 15%"}, {"frequency_cm-1": 293, "symmetry": "Au", "relative_intensity": 17, "raman_active": false, "kinetic_energy": "O 73%, Ni 16%"}, {"frequency_cm-1": 298, "symmetry": "Au", "relative_intensity": 15, "raman_active": false, "kinetic_energy": "O 50%, Zn 23%"}, {"frequency_cm-1": 302, "symmetry": "Au", "relative_intensity": 10, "raman_active": false, "kinetic_energy": "O 67%, Zn 21%"}, {"frequency_cm-1": 315, "symmetry": "Ag", "relative_intensity": null, "raman_active": true, "kinetic_energy": "O 75%"}, {"frequency_cm-1": 320, "symmetry": "Au", "relative_intensity": 2, "raman_active": false, "kinetic_energy": "O 81%", "motion": "turns PO₄ groups"}, {"frequency_cm-1": 325, "symmetry": "Ag", "relative_intensity": null, "raman_active": true, "kinetic_energy": "O 81%", "motion": "turns PO₄ groups"}, {"frequency_cm-1": 336, "symmetry": "Ag", "relative_intensity": null, "raman_active": true, "kinetic_energy": "O 75%, Ni 18%", "motion": "turns PO₄ groups"}, {"frequency_cm-1": 345, "symmetry": "Au", "relative_intensity": 7, "raman_active": false, "kinetic_energy": "O 71%, Ni 23%", "motion": "stretches Ni–O"}, {"frequency_cm-1": 433, "symmetry": "Au", "relative_intensity": 1, "raman_active": false, "kinetic_energy": "O 95%", "motion": "bends PO₄ groups"}, {"frequency_cm-1": 438, "symmetry": "Ag", "relative_intensity": null, "raman_active": true, "kinetic_energy": "O 97%", "motion": "bends PO₄ groups"}, {"frequency_cm-1": 452, "symmetry": "Ag", "relative_intensity": null, "raman_active": true, "kinetic_energy": "O 92%", "motion": "bends PO₄ groups"}, {"frequency_cm-1": 461, "symmetry": "Au", "relative_intensity": 2, "raman_active": false, "kinetic_energy": "O 94%", "motion": "bends PO₄ groups"}, {"frequency_cm-1": 462, "symmetry": "Ag", "relative_intensity": null, "raman_active": true, "kinetic_energy": "O 94%", "motion": "bends PO₄ groups"}, {"frequency_cm-1": 483, "symmetry": "Ag", "relative_intensity": null, "raman_active": true, "kinetic_energy": "O 83%", "motion": "bends PO₄ groups"}, {"frequency_cm-1": 488, "symmetry": "Au", "relative_intensity": 5, "raman_active": false, "kinetic_energy": "O 86%", "motion": "bends PO₄ groups"}, {"frequency_cm-1": 497, "symmetry": "Au", "relative_intensity": 1, "raman_active": false, "kinetic_energy": "O 87%", "motion": "bends PO₄ groups"}, {"frequency_cm-1": 545, "symmetry": "Au", "relative_intensity": 13, "raman_active": false, "kinetic_energy": "O 77%, P 21%", "motion": "bends PO₄ groups"}, {"frequency_cm-1": 554, "symmetry": "Au", "relative_intensity": 28, "raman_active": false, "kinetic_energy": "O 75%, P 24%", "motion": "bends PO₄ groups"}, {"frequency_cm-1": 555, "symmetry": "Ag", "relative_intensity": null, "raman_active": true, "kinetic_energy": "O 75%, P 23%", "motion": "bends PO₄ groups"}, {"frequency_cm-1": 565, "symmetry": "Ag", "relative_intensity": null, "raman_active": true, "kinetic_energy": "O 76%, P 23%", "motion": "bends PO₄ groups"}, {"frequency_cm-1": 568, "symmetry": "Au", "relative_intensity": 6, "raman_active": false, "kinetic_energy": "O 77%, P 21%", "motion": "bends PO₄ groups"}, {"frequency_cm-1": 576, "symmetry": "Ag", "relative_intensity": null, "raman_active": true, "kinetic_energy": "O 82%, P 17%", "motion": "bends PO₄ groups"}, {"frequency_cm-1": 590, "symmetry": "Au", "relative_intensity": 32, "raman_active": false, "kinetic_energy": "O 82%, P 16%", "motion": "bends PO₄ groups"}, {"frequency_cm-1": 601, "symmetry": "Ag", "relative_intensity": null, "raman_active": true, "kinetic_energy": "O 87%", "motion": "bends PO₄ groups"}, {"frequency_cm-1": 605, "symmetry": "Au", "relative_intensity": 33, "raman_active": false, "kinetic_energy": "O 72%, P 26%", "motion": "bends PO₄ groups"}, {"frequency_cm-1": 611, "symmetry": "Ag", "relative_intensity": null, "raman_active": true, "kinetic_energy": "O 72%, P 27%", "motion": "bends PO₄ groups"}, {"frequency_cm-1": 623, "symmetry": "Ag", "relative_intensity": null, "raman_active": true, "kinetic_energy": "O 75%, P 21%", "motion": "bends PO₄ groups"}, {"frequency_cm-1": 626, "symmetry": "Au", "relative_intensity": 4, "raman_active": false, "kinetic_energy": "O 79%, P 19%", "motion": "bends PO₄ groups"}, {"frequency_cm-1": 918, "symmetry": "Ag", "relative_intensity": null, "raman_active": true, "kinetic_energy": "O 90%", "motion": "stretches P–O"}, {"frequency_cm-1": 920, "symmetry": "Au", "relative_intensity": 13, "raman_active": false, "kinetic_energy": "O 95%", "motion": "stretches P–O"}, {"frequency_cm-1": 930, "symmetry": "Ag", "relative_intensity": null, "raman_active": true, "kinetic_energy": "O 61%, P 39%", "motion": "stretches P–O antisymmetrically"}, {"frequency_cm-1": 932, "symmetry": "Au", "relative_intensity": 93, "raman_active": false, "kinetic_energy": "O 76%, P 24%", "motion": "stretches P–O"}, {"frequency_cm-1": 947, "symmetry": "Ag", "relative_intensity": null, "raman_active": true, "kinetic_energy": "O 92%", "motion": "stretches P–O"}, {"frequency_cm-1": 954, "symmetry": "Au", "relative_intensity": 34, "raman_active": false, "kinetic_energy": "O 68%, P 32%", "motion": "stretches P–O antisymmetrically"}, {"frequency_cm-1": 967, "symmetry": "Au", "relative_intensity": 83, "raman_active": false, "kinetic_energy": "O 61%, P 39%", "motion": "stretches P–O antisymmetrically"}, {"frequency_cm-1": 984, "symmetry": "Ag", "relative_intensity": null, "raman_active": true, "kinetic_energy": "O 61%, P 39%", "motion": "stretches P–O antisymmetrically"}, {"frequency_cm-1": 990, "symmetry": "Au", "relative_intensity": 76, "raman_active": false, "kinetic_energy": "O 74%, P 26%", "motion": "stretches P–O antisymmetrically"}, {"frequency_cm-1": 1002, "symmetry": "Ag", "relative_intensity": null, "raman_active": true, "kinetic_energy": "O 71%, P 28%", "motion": "stretches P–O antisymmetrically"}, {"frequency_cm-1": 1044, "symmetry": "Ag", "relative_intensity": null, "raman_active": true, "kinetic_energy": "O 61%, P 39%", "motion": "stretches P–O antisymmetrically"}, {"frequency_cm-1": 1046, "symmetry": "Au", "relative_intensity": 100, "raman_active": false, "kinetic_energy": "O 59%, P 41%", "motion": "stretches P–O antisymmetrically"}, {"frequency_cm-1": 1080, "symmetry": "Au", "relative_intensity": 97, "raman_active": false, "kinetic_energy": "O 58%, P 42%", "motion": "stretches P–O antisymmetrically"}, {"frequency_cm-1": 1088, "symmetry": "Ag", "relative_intensity": null, "raman_active": true, "kinetic_energy": "O 58%, P 42%", "motion": "stretches P–O antisymmetrically"}, {"frequency_cm-1": 1118, "symmetry": "Au", "relative_intensity": 78, "raman_active": false, "kinetic_energy": "O 58%, P 41%", "motion": "stretches P–O antisymmetrically"}, {"frequency_cm-1": 1163, "symmetry": "Ag", "relative_intensity": null, "raman_active": true, "kinetic_energy": "O 57%, P 43%", "motion": "stretches P–O antisymmetrically"}]}, "ground_state": {"method": "r²SCAN+U", "program": "dft", "energy_above_hull_meV_per_atom": 3, "magnetic_order": "antiferromagnetic"}, "notes_on_the_results": {"notes": ["The second strongest line, at 1080 cm⁻¹, is 97% as strong as the strongest, so a small error could make them change places.", "The Born charges, as means over directions and each element's atoms, are 2.65 for Sr, 2.22 for Zn, 2.07 for Ni, 3.48 for P and −1.74 for O. A line's dipole needn't follow from the mean Born charges, since their principal values run from −2.73 to −1.09 for O."]}, "run_times": {"this_property": ["r²SCAN+U finite-difference Γ-point phonons with their ground state (52 atoms, 24 k-points, spin-polarised): 4.4 h on 16 vCPUs (AMD EPYC).", "r²SCAN+U single point with Berry-phase polarisation, 79 runs (52 atoms, 36 k-points, spin-polarised): 6.3 to 11 min each on 16 vCPUs (AMD EPYC), summing to 11 h.", "HSE06 single point (52 atoms, 6 k-points, spin-polarised): 94 s on 16 vCPUs (AMD EPYC).", "HSE06 DFPT permittivity and Born charges with their ground state (52 atoms, 6 k-points, spin-polarised): 39 min on 32 vCPUs (AMD EPYC).", "Together these used 263 vCPU-hours."]}}